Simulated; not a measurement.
{"formula": "Zr4CoC2", "space_group": "Cmcm", "property": "electric field gradients and quadrupole couplings", "method": {"name": "r²SCAN", "program": "dft", "known_error": "In our tests on 74 crystals, none a known magnet or with a U, 83 quadrupole couplings lay typically 10% from the measured ones, but small ones can be far off, and in four salts with nearly degenerate d orbitals Fe's Mössbauer splittings were mostly 1.6 to 3 times too large."}, "notes": ["The gradients are for atoms at rest. Vzz is the tensor's principal value of largest size. A coupling is the size of eQVzz/h, for the isotope's tabulated quadrupole moment Q (Stone, IAEA, INDC(NDS)-0833, 2021). A site's number counts its element's sites in the structure's order.", "The gradients are those of the magnetic state, whose order, uneven filling of the orbitals or slight distortion can give a site a gradient or an asymmetry that the structure's symmetry forbids. Where it makes a site's atoms differ, the largest is given. An NQR line leaves out the hyperfine field of that order, which would split it.", "The remaining notes are on the crystal's structure and ground state.", "r²SCAN puts the magnetic metals Cr, Fe and Co too low in energy beside many of their compounds, so one that has been made can seem unstable, most of all where that element is among its competing phases."], "caution": "Some of these results are doubtful; see the notes after them.", "values": {"sites": {"Zr1": {"Vzz_1e21_V_per_m2": 13.1, "asymmetry": 0.03, "isotope": "91Zr", "quadrupole_coupling_size_MHz": 55.8, "highest_NQR_line_MHz": 16.7}, "Zr2": {"Vzz_1e21_V_per_m2": -10.3, "asymmetry": 0.08, "isotope": "91Zr", "quadrupole_coupling_size_MHz": 43.9, "highest_NQR_line_MHz": 13.2}, "Zr3": {"Vzz_1e21_V_per_m2": 3.93, "asymmetry": 0.28, "isotope": "91Zr", "quadrupole_coupling_size_MHz": 16.7, "highest_NQR_line_MHz": 4.94}, "Co": {"Vzz_1e21_V_per_m2": -8.21, "asymmetry": 0.63, "Vzz_axis": "along c", "isotope": "59Co", "quadrupole_coupling_size_MHz": 83.3, "highest_NQR_line_MHz": 17.1}, "C": {"Vzz_1e21_V_per_m2": 0.31, "asymmetry": 0.78}}}, "structure": {"cell": {"a": 3.33, "b": 11.128, "c": 11.88}, "sites": [["Zr", "4a", 0, 0, 0], ["Zr", "4c", 0, 0.4398, 0.25], ["Zr", "8f", 0, 0.27, 0.6111], ["Co", "4c", 0, 0.1118, 0.25], ["C", "8f", 0, 0.3648, 0.0602]], "relaxed_in": "r²SCAN", "starting_structure": "a calculated one from the Alexandria database"}, "ground_state": {"method": "r²SCAN", "program": "dft", "energy_above_hull_meV_per_atom": 81, "magnetic_order": "antiferromagnetic"}, "notes_on_the_results": {"notes": ["By Löwdin's projections, Co's d orbitals hold 7.86 electrons, and dxy + dx²−y² − (dxz + dyz)/2 − dz² is −0.08, with z along the axis of Vzz. These counts move charge from anions to cations, so they compare only between sites with like neighbours, and to about 0.03 electron. A positive imbalance makes Vzz more positive, but uneven p orbitals, which aren't counted, often outweigh it.", "At Zr1, Zr2, Zr3 and C, a coarser mesh of k-points may change the gradient by up to a quarter, or by 0.04 × 10²¹ V/m² where it is small.", "The remaining notes are on the crystal's structure and ground state.", "DFT often gives a metal weak moments that the real one lacks, so this one's may not be real."]}, "run_times": {"this_property": ["r²SCAN single point with electric field gradients, 2 runs (28 atoms, spin-polarised): 1.9 min (126 k-points) and 2.9 min (264 k-points) on 16 vCPUs (AMD EPYC).", "r²SCAN single point, 2 runs (28 atoms, 240 k-points, spin-polarised): 2.4 to 4.9 min each on 16 vCPUs (AMD EPYC).", "Together these used 3.2 vCPU-hours."]}}